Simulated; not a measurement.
{"formula": "TlNO2", "space_group": "P3_121", "property": "Bader charges", "method": {"name": "r²SCAN, with Bader's analysis of the density", "program": "our DFT code", "known_error": "In our tests on over 100 crystals, our DFT code's and VASP's mean charges of an element differed by 0.01 e in the median, and by about 0.3 e at most, in perchlorates, where our DFT code's match a calculation with all the electrons."}, "notes": ["A Bader charge is not an oxidation state: in a salt it's usually smaller, and in an alloy it also counts how the atoms share the space.", "Our own script averages the atoms' charges, and gives any maximum of the density on a bond between two like atoms of a non-metal or metalloid to those atoms.", "The values leave out spin–orbit coupling.", "The remaining notes are on the crystal's structure and ground state.", "The gap in r²SCAN is typically 20 to 30% too narrow, by our tests."], "values": {"mean_charges_e": {"Tl": 0.82, "N": 0.48, "O": -0.65}, "mean_basin_volumes_Å3": {"Tl": 28.0, "N": 10.1, "O": 13.8}}, "structure": {"cell": {"a": 5.564, "c": 7.343}, "sites": [["Tl", "3a", 0.2953, 0, "1/3"], ["N", "3b", 0.3103, 0, "5/6"], ["O", "6c", 0.123, 0.4933, 0.0475]], "relaxed_in": "r²SCAN", "starting_structure": "a calculated one from the Materials Project"}, "ground_state": {"method": "r²SCAN", "program": "our DFT code", "energy_above_hull_meV_per_atom": 143, "magnetic_order": "none"}, "run_times": {"this_property": ["Our DFT code, r²SCAN single point with Bader charges (12 atoms, 240 k-points): 16 s on 4 vCPUs (AMD EPYC)."]}}